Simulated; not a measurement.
{"series": "Loss of NEtMe from Nb(NEtMe)Z4 as a radical, in the gas", "what_changes": "the ligand Z, which stays", "about": "These values are gathered from the members' own records, and the series may have further members that aren't given here. A pair of members is compared in the methods that have both. The methods disagree on it if two put it in opposite orders, each by more than any stated margin, and it's otherwise too close to tell if one is within that margin. Signs are counted likewise. A percentage is null where the mean size is within the margin. Agreement between methods doesn't show that they're right.", "quantities": [{"quantity": "the reaction's enthalpy at 298 K, in kJ/mol", "methods_and_checks": ["Single points, in Gaussian bases, on PBE0-D3(BJ) structures, with shared vibrational and spin–orbit terms. CCSD(T) is in a triple-zeta basis, with MP2's correction to quadruple zeta. A member may never have been made. The check that follows covers only the members that are marked as within it. On 30 measured transition metals' bond enthalpies (nearly all to F, Cl or methyl, and none of them to Zr or Hf), ωB97M-V is off by a mean of 18 kJ/mol (4.8%), and passes the marks that were set beforehand."], "members": [{"member": "NbF4(NEtMe) (Z = F)", "ωB97M-V": 291.1, "PBE0-D3(BJ)": 289.4, "r²SCAN-D4": 298.0, "ωB97M(2)": 308.5, "CCSD(T)": 311.1}, {"member": "NbCl4(NEtMe) (Z = Cl)", "note": "ωB97M-V's reaction energy is 27 kJ/mol below CCSD(T)'s 270 (both electronic), so the main value is unsure.", "ωB97M-V": 231.0, "PBE0-D3(BJ)": 235.3, "r²SCAN-D4": 239.9, "ωB97M(2)": 257.6, "CCSD(T)": 257.8}, {"member": "Nb(NEtMe)5 (Z = NEtMe, ethylmethylamido)", "ωB97M-V": 205.2, "PBE0-D3(BJ)": 194.0, "r²SCAN-D4": 207.4, "ωB97M(2)": 232.9}], "agreement": {"margin": 4.0, "all methods": {"on_each_member's_sign": {"agree": 3, "disagree": 0}, "on_each_pair's_order": {"agree": 3, "disagree": 0}}, "PBE0-D3(BJ) against ωB97M-V": {"on_each_member's_sign": {"agree": 3, "disagree": 0}, "on_each_pair's_order": {"agree": 3, "disagree": 0}, "mean_difference": -2.87, "mean_absolute_difference_as_percent_of_the_mean_size": 2.4, "mean_absolute_difference_in_changes_between_members_as_percent_of_their_mean_size": 18.0}, "r²SCAN-D4 against ωB97M-V": {"on_each_member's_sign": {"agree": 3, "disagree": 0}, "on_each_pair's_order": {"agree": 3, "disagree": 0}, "mean_difference": 6.0, "mean_absolute_difference_as_percent_of_the_mean_size": 2.5, "mean_absolute_difference_in_changes_between_members_as_percent_of_their_mean_size": 7.8}, "ωB97M(2) against ωB97M-V": {"on_each_member's_sign": {"agree": 3, "disagree": 0}, "on_each_pair's_order": {"agree": 3, "disagree": 0}, "mean_difference": 23.9, "mean_absolute_difference_as_percent_of_the_mean_size": 9.9, "mean_absolute_difference_in_changes_between_members_as_percent_of_their_mean_size": 12.0}, "CCSD(T) against ωB97M-V": {"on_each_member's_sign": {"agree": 2, "disagree": 0}, "on_each_pair's_order": {"agree": 1, "disagree": 0}, "mean_difference": 23.4, "mean_absolute_difference_as_percent_of_the_mean_size": 9.0, "mean_absolute_difference_in_changes_between_members_as_percent_of_their_mean_size": 11.3}}}, {"quantity": "the length of the bond that breaks, in Å", "methods_and_checks": ["Relaxed in PBE0-D3(BJ), in the DFT code. On 33 measured gas-phase bond lengths, PBE0-D3(BJ) is off by a mean of 0.009 Å (0.5%), and passes the marks that were set beforehand."], "members": [{"member": "NbF4(NEtMe) (Z = F)", "PBE0-D3(BJ)": 1.907}, {"member": "NbCl4(NEtMe) (Z = Cl)", "PBE0-D3(BJ)": 1.891}, {"member": "Nb(NEtMe)5 (Z = NEtMe, ethylmethylamido)", "PBE0-D3(BJ)": 2.043}]}]}